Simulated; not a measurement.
{"formula": "PdPt4Ag4", "space_group": "I4/mmm", "property": "plasma frequency and Fermi velocity", "method": {"name": "r²SCAN", "program": "The DFT code and BoltzTraP2 26.3.1", "known_error": "In our tests on 28 metals, its plasma frequencies missed the measured ones by 13% in the median and were mostly too high, most of all in the magnets Fe and FeSn, at 1.7 and 2.6 times the measured."}, "notes": ["BoltzTraP2 interpolated the bands from 7017 irreducible k-points. The sums over the Fermi surface are at 300 K, without spin–orbit coupling. The plasma frequency is Drude's, unscreened. All electrons are taken to have one mean free path λ, which isn't calculated. Correlations that make electrons heavier are left out."], "structure": {"cell": {"a": 8.485, "c": 4.009}, "sites": [["Pd", "2a", 0, 0, 0], ["Pt", "8i", 0.3401, 0, 0], ["Ag", "8h", 0.334, 0.334, 0]], "relaxed_in": "r²SCAN", "starting_structure": "a calculated one from the Alexandria database"}, "values": {"plasma_frequency_eV": 5.66, "rms_fermi_velocity_1e5_m_per_s": 5.96, "resistivity_times_mean_free_path_1e-16_ohm_m2": 9.83, "lowest_plasma_frequency_eV": 5.46, "highest_plasma_frequency_eV": 6.02, "resistivity_times_mean_free_path_along_best_axis_1e-16_ohm_m2": 8.2, "resistivity_times_mean_free_path_along_worst_axis_1e-16_ohm_m2": 10.9}, "ground_state": {"method": "r²SCAN", "program": "dft", "energy_above_hull_meV_per_atom": 85, "magnetic_order": "none"}, "notes_on_the_results": {"notes": ["The plasma frequency is 5.46 eV in the ab plane and 6.02 along c, with a root mean square of 5.66. On their own k-mesh, these sums have 0.55 states per eV and atom at the Fermi level.", "The resistivity times λ is 10.9 × 10⁻¹⁶ Ω m² in the ab plane and 8.20 along c, with a harmonic mean of 9.83."]}, "run_times": {"this_property": ["r²SCAN single point with band energies (9 atoms, 320 k-points, bands at 78 k-points): 13 s on 4 vCPUs (AMD EPYC).", "r²SCAN single point with band energies, 18 runs (9 atoms, 320 k-points): from 7 s (bands at 150 k-points) to 33 s (bands at 1,002 k-points) on 16 vCPUs, summing to 4.5 min.", "BoltzTraP2, band interpolation and Boltzmann transport, 5 runs (9 atoms, 7 bands): from 12 s (78 irreducible k-points) to 61 s (2,418 irreducible k-points) on 4 vCPUs (AMD EPYC), summing to 2.0 min.", "BoltzTraP2, band interpolation and Boltzmann transport (9 atoms, 7 bands, 7,017 irreducible k-points): 3.8 min on 32 vCPUs (Intel Xeon).", "Together these used 3.4 vCPU-hours."]}}